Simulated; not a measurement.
{"formula": "HgTe", "space_group": "F-43m", "property": "the optical frequencies, with the atoms that move in each", "method": {"name": "lattice dynamics at Γ, starting from the crystal as relaxed in OFR2", "program": "VASP 6.6.1", "run_in": "OFR2", "as_run": ["VASP calculated the vibrations at Γ from displacements in OFR2, for the relaxed crystal."], "in_general": "The harmonic frequencies at the zone centre of the primitive cell are calculated in the ground state's own method and magnetic order, for a metal or an insulator. They leave out the longitudinal shift, anharmonicity and the rest of the zone, so they can't show that a crystal is stable. Against 15 or more crystals' measurements, r²SCAN's and HSE06's highest frequency was typically 2 or 3% off, more if soft. Our DFT code gives the force constants, or VASP the forces on displaced atoms, from which our own scripts take them. The scripts impose the crystal's symmetry and the acoustic sum rule, and find the modes."}, "notes": ["VASP calculated the vibrations at Γ from displacements in OFR2, for the relaxed crystal."], "values": {"lowest_optical_vibration_at_Γ_in_cm⁻¹": 106, "highest_vibration_at_Γ_without_the_longitudinal_shift_in_cm⁻¹": 106}, "structure": {"cell": {"a": 6.516}, "sites": [["Hg", "4a", 0, 0, 0], ["Te", "4c", 0.25, 0.25, 0.25]], "relaxed_in": "OFR2", "starting_structure": "a measured one from the Crystallography Open Database"}, "notes_on_the_results": {"notes": ["Optical vibrations at Γ in cm⁻¹: 106 (×3). Its kinetic energy is 61% Te and 39% Hg.", "Each element's frequency in cm⁻¹, if one of its atoms moved in every primitive cell, all in step, with the other atoms held, as a root mean square over sites and directions: Hg 66 and Te 83. The root mean square of all the frequencies at Γ, with the three acoustic ones as zero, is 75 cm⁻¹."]}, "run_times": {"this_calculation": ["VASP, OFR2 forces in one displaced cell for Γ phonons, 2 runs (2 atoms, 14×14×14 k-mesh): 95 s to 2.3 min each on 16 vCPUs (AMD EPYC)."]}}